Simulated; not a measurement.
{"formula": "YSc2In3Se6", "space_group": "C2/m", "property": "point defect", "of": {"defect": "Zr on Sc's site"}, "method": {"name": "HSE06 supercell at one k-point, with the atoms held where r²SCAN+rVV10 left them after a search in PBEsol, and corrected for its size", "program": "VASP 6.6.1, with our DFT code for the band gap and the permittivities, our DFT code for the step to the valence-band top, and pydefect 0.10.1 for the correction", "known_error": "Twenty donors' levels were 0.13 eV from measured ones on average, but the eight deeper than 0.1 eV were 0.3 off and the worst 1.2. Any check of this hybrid's levels against measurement, here or in the notes, used r²SCAN's step from the supercell's highest filled level to the valence-band top. None was repeated with the hybrid's own step, which is used here. That step is calculated in our DFT code, and is taken to be the same in VASP."}, "notes": ["Charges from +1 to −1 were calculated, in a supercell of 48 atoms whose images lie 11.2 Å apart. There, at one mean-value k-point, away from Γ, VASP relaxed eleven defect structures with PBEsol, and then, with r²SCAN+rVV10, the best at each charge that the defect held. A relaxation stops, often at its first step in the second functional, once it is predicted to gain under 4 meV more in the first or 8 meV in the second, and that gain is counted. One that runs out of steps may have up to 50 meV left. The size correction (after Kumagai and Oba) uses a static permittivity of 30 to 54 by axis.", "Each charge's spin was chosen at a k-point that splits degenerate levels, and in PBEsol unless another came close there, so a higher one may be the true one. Only the nearest neighbours are listed, so longer bonds may be left out."], "caution": "Some of these results are doubtful; see the notes after them.", "values": {"host_band_gap_eV": 0.73, "stable_charges": null, "transition_levels": [{"charges": "+1/0", "above_valence_band_eV": 0.4, "below_conduction_band_eV": 0.33}, {"charges": "0/-1", "above_valence_band_eV": null, "below_conduction_band_eV": null}]}, "structure": {"cell": {"a": 6.879, "b": 11.895, "c": 7.959, "beta": 106.67}, "sites": [["Y", "2a", 0, 0, 0], ["Sc", "4g", 0, 0.3332, 0], ["In", "2d", 0, 0.5, 0.5], ["In", "4h", 0, 0.1625, 0.5], ["Se", "4i", 0.2799, 0, 0.7994], ["Se", "8j", 0.2414, 0.1733, 0.2053]], "relaxed_in": "r²SCAN+rVV10", "starting_structure": "a calculated one from the Alexandria database"}, "ground_state": {"method": "r²SCAN+rVV10", "program": "our DFT code", "energy_above_hull_meV_per_atom": 40, "magnetic_order": "none"}, "notes_on_the_results": {"notes": ["VASP then ran HSE06 on three of the defect's structures and on the perfect cell, with the atoms held. Those are the states that were stable in r²SCAN or might become so, with any other spin that lay lowest in PBEsol but that neither of the two could hold, and the hybrid hasn't tested any other charge. The valence-band top is the perfect cell's highest level, moved by HSE06's own step from its k-point to the true top, and the gap of 0.7 eV is HSE06's by our DFT code. The step from the perfect cell's highest filled level to the valence-band top is 0.78 eV, by two HSE06 runs in our DFT code on r²SCAN+rVV10's structures: the perfect supercell at its one k-point, and the crystal's own cell on a k-mesh. Having only one k-point shifts that level, usually downwards through the exact exchange, and counting the step from it cancels that error.", "A carrier is widely spread in the hybrid. In so small a cell its exchange with itself and the size correction then make its level too deep, so that isn't settled.", "As the Fermi level rises through the gap, the defect's charge seems to go from +1 to 0, then −1. (+1/0) lies 0.40 eV above the valence-band top and 0.33 eV below the conduction-band bottom. (0/−1) isn't settled, and came out 0.69 eV above the valence-band top and 0.04 eV below the conduction-band bottom.", "Counting from the valence-band top, the study from r²SCAN+rVV10's energies, in the same gap, has (+1/0) at 0.30 eV.", "At a charge of +1, it has 6 Se at 2.72 Å, where Sc had 6 Se at 2.73 Å. At a charge of 0, with one unpaired electron and 66% of the atoms' spin on one Zr, it has 6 Se at 2.73 to 2.76 Å, where Sc had 6 Se at 2.73 Å. At a charge of −1, with two unpaired electrons and 49% of the atoms' spin on one Zr, it has 6 Se at 2.75 to 2.78 Å, where Sc had 6 Se at 2.73 Å.", "At a charge of −1 a carrier has a wide orbital, which in so small a cell gains up to 0.10 eV too much by exchange with itself, so it may be bound that much less.", "Where Zr has a partly filled d or f shell, its levels are less sure, since its structures and spins come from semilocal functionals, and a hybrid too can misplace such a shell. At a charge of −1 the extra electrons spread widely from each of the search's usual starting structures that settled in PBEsol, whose conduction band lies too low. So four distorted starting structures were relaxed again at a k-point where that band lies 0.27 eV higher. None gave a settled structure with those electrons localised in the gap. A DX centre isn't ruled out.", "The remaining notes are on the crystal's structure and ground state.", "In r²SCAN+rVV10, a gap as narrow as this crystal's is often half the real one, or less."]}, "run_times": {"this_property": ["Our DFT code, r²SCAN single point (12 atoms, 30 k-points): 13 s on 4 vCPUs (AMD EPYC).", "Our DFT code, r²SCAN single point (12 atoms, 160 k-points): 11 s on 16 vCPUs (AMD EPYC).", "Our DFT code, r²SCAN single point with band energies, 2 runs (12 atoms, 84 k-points): 10 s (bands at 36 k-points) and 17 s (bands at 135 k-points) on 16 vCPUs (AMD EPYC).", "Our DFT code, HSE06 single point with band energies (12 atoms, 48 k-points, bands at 4 k-points): 3.6 min on 16 vCPUs (AMD EPYC).", "Our DFT code, r²SCAN single point with band energies (12 atoms, 63 k-points, bands at 4 k-points): 14 s on 4 vCPUs (AMD EPYC).", "Our DFT code, r²SCAN DFPT Γ-point phonons, permittivity and Born charges with their ground state (12 atoms, 84 k-points, 525-point k-mesh for the density and further k-points of its own for the field's response): 5.2 min on 16 vCPUs (AMD EPYC).", "pydefect, finite-size charge corrections, 13 runs: 2 to 3 s each on 4 vCPUs, summing to 30 s.", "Our DFT code, HSE06 single point of the perfect supercell for the step to the valence-band top (48 atoms, 1 k-point): 71 s on 16 vCPUs (Intel Xeon).", "Our DFT code, HSE06 single point with band edges for the step to the valence-band top (12 atoms, 100 k-points): 1.7 min on 16 vCPUs (Intel Xeon).", "Its runs, timed or not, include those on the perfect crystal, and the semilocal search for the defect's structures."]}}